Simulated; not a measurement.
{"material": "amorphous Si₅₈Al₁₅B₁₄Sr₁₃ oxynitride with 58% N", "nominal_atomic_percent": {"Al": 6.42, "B": 5.99, "N": 33.18, "O": 24.03, "Si": 24.82, "Sr": 5.56}, "how_its_cells_were_made": "The learned potential PET-MAD-S 1.6 cooled 6 melts of about 99 atoms (starting temperature 4000 to 4300 K) at 110 to 120 K/ps, with its pressure corrected to DFT's, to 45% of their starting temperature, and then to 300 K in a few ps. VASP, in r²SCAN+rVV10 without spin, then relaxed each glass's atoms and volume at 0 K. Springs kept the hot anions from pairing. So fast a quench leaves more disorder than a real glass has, and the composition may really crystallise or unmix.", "cell": "Number 2 of 6. One cell's values scatter about the glass's.", "atoms_in_the_cell": {"Al": 7, "B": 6, "N": 33, "O": 24, "Si": 24, "Sr": 6}, "structure": {"method": "A learned potential's quench, last relaxed in r²SCAN+rVV10 by our DFT code.", "cubic_cell_side_angstrom": 10.681, "positions_angstrom": {"Al": [[3.85, 7.23, 6.37], [1.03, 2.11, 7.5], [0.78, 2.91, 10.63], [9.68, 8.01, 8.02], [5.78, 2.7, 8.4], [5.57, 2.83, 2.92], [6.03, 7.84, 3.75]], "B": [[4.91, 9.74, 7.17], [6.94, 9.62, 0.04], [7.4, 8.01, 1.83], [3.56, 10.18, 10.53], [9.86, 6.93, 10.59], [5.57, 1.15, 4.3]], "N": [[9.48, 4.12, 7.81], [3.78, 9.12, 6.56], [7.21, 3.45, 2.48], [0.08, 6.77, 7.1], [6.2, 10.55, 0.88], [6.67, 0.35, 4.84], [5.62, 6.56, 6.77], [3.61, 6.65, 8.25], [2.24, 6.93, 5.39], [2.38, 7.05, 10.68], [7.38, 8.3, 0.37], [5.51, 2.49, 4.98], [0.81, 9.34, 6.08], [7.0, 1.47, 7.47], [10.15, 7.28, 4.41], [7.39, 7.69, 5.12], [1.88, 4.26, 0.79], [9.2, 9.97, 4.77], [7.9, 7.54, 8.07], [7.93, 8.9, 2.9], [0.13, 6.61, 0.95], [2.98, 5.1, 3.42], [9.17, 9.97, 7.54], [2.24, 0.72, 7.21], [3.42, 10.37, 1.3], [7.4, 10.47, 9.59], [10.03, 2.83, 2.77], [2.2, 7.73, 2.76], [1.01, 1.47, 1.01], [0.55, 5.18, 9.26], [4.9, 1.1, 3.07], [0.89, 9.39, 0.92], [8.69, 5.97, 10.21]], "O": [[8.33, 1.7, 0.59], [4.05, 2.54, 8.01], [6.31, 9.34, 7.14], [1.29, 0.42, 3.17], [10.09, 4.34, 5.31], [9.79, 3.58, 0.02], [2.07, 2.85, 3.12], [6.79, 6.86, 2.36], [9.94, 8.04, 9.77], [1.92, 8.82, 8.5], [6.08, 2.34, 10.09], [1.36, 3.85, 7.02], [5.72, 4.44, 8.44], [8.24, 0.96, 2.83], [4.0, 9.02, 9.93], [4.81, 0.14, 7.94], [3.22, 0.63, 9.81], [5.98, 6.6, 9.64], [8.1, 2.86, 5.56], [4.43, 3.59, 1.82], [4.51, 7.14, 4.4], [5.17, 9.18, 3.02], [10.31, 1.62, 6.38], [0.68, 2.03, 9.13]], "Si": [[7.53, 10.53, 7.9], [2.88, 4.0, 2.18], [5.18, 5.98, 8.3], [8.85, 8.3, 4.34], [9.5, 3.24, 6.31], [6.96, 1.12, 10.65], [1.7, 0.01, 1.53], [7.92, 10.45, 3.77], [3.0, 7.82, 9.33], [6.88, 7.66, 6.73], [7.53, 7.15, 9.68], [4.95, 10.44, 2.04], [2.16, 9.67, 7.13], [8.52, 2.41, 2.16], [0.33, 5.11, 7.55], [2.97, 6.7, 3.8], [1.43, 7.86, 1.28], [3.51, 1.06, 8.28], [6.88, 1.8, 5.81], [9.59, 4.61, 9.51], [0.75, 1.95, 2.62], [1.37, 5.69, 10.67], [0.63, 7.48, 5.64], [10.06, 10.39, 6.15]], "Sr": [[2.91, 9.66, 4.14], [0.3, 5.19, 3.16], [7.81, 5.07, 4.43], [6.26, 4.7, 0.55], [3.24, 3.66, 5.48], [10.12, 10.67, 10.14]]}}, "density": {"method": "The volume that VASP's r²SCAN+rVV10 gave after the learned potential's quench.", "known_error": "It was 4% from the measured density (root mean square) in 45 oxide glasses and dense films.", "g_per_cm3": 3.13}, "thermal_conductivity": {"method": "Calculated by the harmonic theory of Allen and Feldman, in r²SCAN+rVV10 without spin, by our plane-wave PAW DFT code. That relaxed the cell's atoms again at its volume, to 0.003 eV/Å, and found its force constants by perturbation theory, at 500 eV and Γ. They were interpolated to 4×4×4 wavevectors, with the long-ranged forces of the Born charges. A mode's diffusivity sums its couplings to the others by the heat flux, and we gave that sum's delta function a Gaussian's standard deviation of 1.6 meV, which is four spacings of the lower half of the modes. The modes have Bose–Einstein statistics, and the structure is frozen at every temperature. Anharmonicity, the long free paths of sound waves, any electrons' heat and a film's interfaces are left out.", "known_error": "It usually reads low, and it failed its check on films. For about 55 bulk oxide glasses at room temperature, it gave a median 0.8 of the measured value, and 0.65 to 1.1 for eight in ten. About a quarter of those were measured as diffusivities, which we multiplied by our own heat capacities. For 19 oxide and nitride films the median was 0.8 too, but that range was 0.5 to 1.6, and it predicted the changes between one laboratory's films no better than assuming none. In–Zn and In–Ga–Zn oxides read 0.45 to 0.75, and no oxide of Hf or Zr could be checked. Other temperatures are nearly unchecked, and the cold values can be much lower still, as Si₃N₄'s was at 100 K.", "at_300_k_w_per_m_k": 0.987, "along_x_y_and_z_at_300_k_w_per_m_k": [0.961, 1.04, 0.962], "by_temperature_w_per_m_k": {"100 K": 0.41, "150 K": 0.625, "200 K": 0.785, "250 K": 0.901, "300 K": 0.987, "400 K": 1.1, "500 K": 1.17, "600 K": 1.21}}, "dielectric_response": {"method": "Perturbation theory in r²SCAN+rVV10 by our DFT code, on a shifted 2×2×2 mesh, with the ions' part from the harmonic modes at Γ. One soft mode can dominate that part in a cell.", "known_error": "These weren't themselves checked against measurements. In 356 oxide cells both constants were a median 2% above those of a method in VASP, whose static constant erred by about 25% against measured oxides. That one was 1.6 to 1.8 times too high for five of nine films with much La or Zr, and only 0.4 to 0.6 of the four highest measured constants, those of Nb₂O₅, SrTa₂O₆, LaLuO₃ and a bismuth borate.", "electronic_dielectric_constant": 3.4, "static_dielectric_constant": 9.54, "mean_born_charges_e": {"Al": 2.72, "B": 2.01, "N": -2.28, "O": -1.95, "Si": 3.15, "Sr": 2.53}}, "run_times": ["r²SCAN+rVV10 relaxation, perturbation theory with a field and Allen–Feldman sums in our DFT code (100 atoms): 415 s on 16 vCPUs (AMD EPYC)."]}